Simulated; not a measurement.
{"formula": "MgIr6P4", "space_group": "P-6m2", "property": "Bader charges", "method": {"name": "r²SCAN, with Bader's analysis of the density", "program": "our DFT code", "known_error": "In our tests on over 100 crystals, our DFT code's and VASP's mean charges of an element differed by 0.01 e in the median, and by about 0.3 e at most, in perchlorates, where our DFT code's match a calculation with all the electrons."}, "notes": ["Sites are numbered by element in the order of the structure's list, and are given only where an element's atoms differ by 0.05 e or more.", "A Bader charge is not an oxidation state: in a salt it's usually smaller, and in an alloy it also counts how the atoms share the space.", "Our own script averages the atoms' charges, and gives any maximum of the density on a bond between two like atoms of a non-metal or metalloid to those atoms.", "Electrons between the atoms, as in an electride, count as an atom's unless the density has a maximum there.", "The values leave out spin–orbit coupling."], "structure": {"cell": {"a": 7.008, "c": 3.649}, "sites": [["Mg", "1a", 0, 0, 0], ["Ir", "3j", 0.5311, 0.4689, 0], ["Ir", "3k", 0.1896, 0.8104, 0.5], ["P", "1c", "1/3", "2/3", 0], ["P", "3k", 0.8146, 0.1854, 0.5]], "relaxed_in": "r²SCAN", "starting_structure": "a calculated one from the Alexandria database"}, "values": {"mean_charges_e": {"Mg": 1.69, "Ir": -0.28, "P": 0.0}, "charges_of_unlike_sites_e": {"Ir1": -0.09, "Ir2": -0.47, "P1": 0.11, "P2": -0.03}, "mean_basin_volumes_Å3": {"Mg": 5.7, "Ir": 16.5, "P": 12.6}}, "ground_state": {"method": "r²SCAN", "program": "our DFT code", "energy_above_hull_meV_per_atom": 113, "magnetic_order": "none"}, "run_times": {"this_property": ["Our DFT code, r²SCAN single point with Bader charges (11 atoms, 686 k-points): 60 s on 4 vCPUs (Intel Xeon)."]}}